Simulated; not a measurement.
{"formula": "Li4As2O7", "space_group": "P-1", "property": "electronic permittivity and Born charges", "method": {"name": "HSE06 perturbation theory, with the ions held, on the structure from r²SCAN", "program": "dft", "known_error": "In our tests of HSE06 on 19 crystals without moments, the electronic permittivity was typically 2% from the measured one, and at worst 35% too low."}, "notes": ["The indices and the reflectance, at normal incidence, hold well below the gap and above the vibrations, and the polarisability is by Clausius and Mossotti's relation. A single permittivity is a mean over directions, and the single index and the reflectance follow from the mean electronic permittivity. The principal indices are listed lowest first, and the birefringence is their spread.", "Tensors have x along a and y in the plane of a and b, and a Born tensor is that of the atom at its site's listed position, with a row for each direction of the field. An element's sites are numbered in the structure's order.", "The structure's stability wasn't tested in HSE06.", "The remaining notes are on the crystal's structure and ground state.", "The gap in r²SCAN is typically 20 to 30% too narrow, by our tests."], "values": {"electronic_permittivity": 2.54, "refractive_index": 1.6, "principal_refractive_indices": [1.572, 1.586, 1.627], "birefringence": 0.054, "reflectance_below_the_gap": 0.053, "electronic_polarisability_Å3_per_formula_unit": 12.2, "electronic_permittivity_tensor": [[2.53, -0.03, -0.02], [-0.03, 2.61, 0.06], [-0.02, 0.06, 2.49]], "born_charges_e": [{"site": "Li1", "mean": 1.09, "tensor": [[1.09, -0.04, -0.16], [-0.02, 1.14, -0.12], [0.1, 0.08, 1.03]]}, {"site": "Li2", "mean": 1.03, "tensor": [[1.07, -0.02, 0.14], [0.09, 0.94, -0.09], [-0.09, -0.04, 1.08]]}, {"site": "Li3", "mean": 1.04, "tensor": [[1.08, 0.12, -0.08], [-0.05, 1.12, 0.09], [0.1, -0.1, 0.92]]}, {"site": "Li4", "mean": 1.1, "tensor": [[1.1, -0.17, 0.11], [0.03, 0.95, 0.03], [-0.09, 0.02, 1.24]]}, {"site": "As1", "mean": 3.26, "tensor": [[3.14, -0.18, -0.22], [-0.22, 3.57, 0.71], [-0.14, 0.06, 3.07]]}, {"site": "As2", "mean": 3.27, "tensor": [[3.1, -0.14, -0.01], [-0.19, 3.61, -0.11], [-0.08, 0.51, 3.11]]}, {"site": "O1", "mean": -1.47, "tensor": [[-1.95, 0.14, 0.19], [0.22, -1.25, -0.1], [0.16, 0.05, -1.22]]}, {"site": "O2", "mean": -1.54, "tensor": [[-1.43, -0.07, 0.29], [-0.11, -1.44, 0.28], [0.33, 0.14, -1.74]]}, {"site": "O3", "mean": -1.57, "tensor": [[-1.41, -0.1, -0.19], [-0.19, -1.48, -0.23], [-0.3, -0.39, -1.8]]}, {"site": "O4", "mean": -1.65, "tensor": [[-0.96, 0.4, 0.15], [0.47, -2.7, -0.64], [0.18, -0.64, -1.3]]}, {"site": "O5", "mean": -1.55, "tensor": [[-1.42, -0.26, 0.13], [-0.3, -1.88, 0.16], [0.07, 0.23, -1.36]]}, {"site": "O6", "mean": -1.51, "tensor": [[-1.45, 0.15, -0.3], [0.04, -1.41, -0.03], [-0.28, 0.17, -1.68]]}, {"site": "O7", "mean": -1.49, "tensor": [[-1.97, 0.18, -0.05], [0.23, -1.17, 0.04], [0.04, -0.08, -1.34]]}]}, "structure": {"cell": {"a": 5.272, "b": 7.855, "c": 8.142, "alpha": 63.48, "beta": 89.63, "gamma": 89.53}, "sites": [["Li", "2i", 0.1827, 0.3669, 0.0193], ["Li", "2i", 0.1898, 0.5245, 0.5963], ["Li", "2i", 0.3113, 0.2375, 0.4552], ["Li", "2i", 0.3145, 0.8173, 0.7463], ["As", "2i", 0.1821, 0.945, 0.3235], ["As", "2i", 0.3193, 0.6512, 0.1756], ["O", "2i", 0.1303, 0.052, 0.6528], ["O", "2i", 0.1786, 0.4944, 0.3702], ["O", "2i", 0.1923, 0.6374, 0.9935], ["O", "2i", 0.2459, 0.8821, 0.1443], ["O", "2i", 0.3108, 0.1618, 0.2495], ["O", "2i", 0.3234, 0.7793, 0.5123], ["O", "2i", 0.3682, 0.3776, 0.814]], "relaxed_in": "r²SCAN", "starting_structure": "a calculated one from the Materials Cloud three-dimensional crystals database, as copied in the data set Massive Atomic Diversity"}, "ground_state": {"method": "r²SCAN", "program": "dft", "energy_above_hull_meV_per_atom": 8, "magnetic_order": "none"}, "run_times": {"this_property": ["HSE06 single point (26 atoms, 12 k-points): 22 s on 16 vCPUs (Intel Xeon).", "HSE06 DFPT permittivity and Born charges with their ground state (26 atoms, 12 k-points, further k-points of its own for the field's response): 1.9 min on 16 vCPUs (Intel Xeon).", "Together these used 36 vCPU-minutes."]}}